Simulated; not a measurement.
{"formula": "YFeGa", "space_group": "C2/m", "property": "magnetic ordering temperature, exchange couplings and magnons", "method": {"name": "r²SCAN linear response, with a classical Monte Carlo", "program": "The DFT code and UppASD 6.0.2"}, "notes": ["These values belong to the calculated collinear order, which may well not be the real one, and another order would have others.", "The spins are turned slightly, with all the electrons free to relax, and the energy is mapped on E = −Σ J e·e over pairs of unit vectors, so a positive J favours parallel spins.", "The Curie–Weiss temperature is much rougher than an ordering temperature, and can have the wrong sign where couplings compete.", "A coupling's neighbours are the number of such pairs that an atom of its first site has, on average.", "The remaining notes are on the crystal's structure and ground state.", "r²SCAN puts the magnetic metals Cr, Fe and Co too low in energy beside many of their compounds, so one that has been made can seem unstable, most of all where that element is among its competing phases.", "r²SCAN can give a metal moments that are too large, or that the real one lacks, and can choose the wrong order."], "caution": "Some of these results are doubtful; see the notes after them.", "values": {"curie_temperature_K": 361, "mean_field_temperature_K": 658, "curie_weiss_temperature_K": 658, "model_keeps_the_order": true, "magnon_bandwidth_meV": 444, "spin_wave_stiffness_meV_Å2": 289, "exchange_stiffness_pJ_per_m": 3.6, "mean_spins_with_what_they_induce_μB": {"Fe": 1.81}, "chief_couplings": [{"pair": "Fe–Fe", "distance_Å": 2.42, "neighbours": 2, "J_meV": 74.6}, {"pair": "Fe–Fe", "distance_Å": 4.06, "neighbours": 2, "J_meV": -22.4}, {"pair": "Fe–Fe", "distance_Å": 4.67, "neighbours": 2, "J_meV": -7.6}, {"pair": "Fe–Fe", "distance_Å": 5.12, "neighbours": 2, "J_meV": 6.9}, {"pair": "Fe–Fe", "distance_Å": 6.09, "neighbours": 4, "J_meV": 4.0}, {"pair": "Fe–Fe", "distance_Å": 6.23, "neighbours": 2, "J_meV": 9.5}, {"pair": "Fe–Fe", "distance_Å": 8.11, "neighbours": 2, "J_meV": 7.5}]}, "structure": {"cell": {"a": 11.478, "b": 4.057, "c": 5.121, "beta": 102.12}, "sites": [["Y", "4i", 0.1169, 0, 0.3209], ["Fe", "4i", 0.2117, 0, 0.8841], ["Ga", "4i", 0.4109, 0, 0.1943]], "relaxed_in": "r²SCAN", "starting_structure": "a calculated one from the Alexandria database"}, "ground_state": {"method": "r²SCAN", "program": "dft", "energy_above_hull_meV_per_atom": 243, "magnetic_order": "ferromagnetic", "kind_of_order_is_decided_in_this_method": false}, "notes_on_the_results": {"notes": ["In this calculation it is a metal. The moment on Y (0.30 μB) counts as induced, and not as a spin. Induced moments are by Hirshfeld's partitioning.", "All of one atom's couplings add up to: Fe +170 meV. The model fades them out between 12 and 24 Å, and each sum is of the faded ones, though the chief couplings are given whole.", "In the model this order is stable against every small turn, so no spiral, canting or other order lies lower.", "Couplings that oppose this order cancel 38% of those that favour it. The Monte Carlo's figure is sensitive to errors in that share.", "The magnons are from linear spin-wave theory without anisotropy. Their stiffness is the geometric mean of three principal values that run from 65 to 740 meV Å². The higher magnons would be broadened by the electrons' spin flips.", "The response is on a k-mesh of 800 points, with a smearing of 0.1 eV.", "A metal's distant couplings converge slowly. In our test on 142 metals of up to 16 atoms, by the force theorem, a k-mesh 1.5 times as fine, with the couplings faded out by 36 Å, changed the mean-field temperature by a median 1%. It changed those stiffnesses and magnon speeds that we would give as values by a median 3%, and one in ten by over 14%, and it reversed the order's stability against small turns in 9 of the metals.", "The remaining notes are on the crystal's structure and ground state.", "Another structure of this formula, one built by analogy with a form of YNiGa, in space group Pnma, lies 63 meV per atom below the crystal.", "The magnetic order is undecided, since the lowest states are too close to rank with confidence."]}, "run_times": {"this_property": ["r²SCAN single point (6 atoms, 128 k-points, spin-polarised, light settings): 12 s on 4 vCPUs (Intel Xeon).", "r²SCAN single point with exchange couplings (6 atoms, 800 k-points, spin-polarised): 9.2 min on 8 vCPUs (Intel Xeon).", "UppASD, classical Heisenberg Monte Carlo temperature scan with the model's ground state and spin waves (2 spins and 992 couplings per cell, supercells of some thousands of spins): 12 min on 2 vCPUs (AMD EPYC).", "Together these used 98 vCPU-minutes."]}}